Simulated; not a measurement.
{"formula": "PdGeO4", "space_group": "C2/m", "property": "point defect", "of": {"defect": "Pd on Ge's site"}, "method": {"name": "r²SCAN+rVV10 supercell at one k-point, searched from several starting structures in PBEsol, corrected for its size, and set against HSE06's band edges", "program": "VASP 6.6.1, with our DFT code for the band edges and the permittivity, and pydefect 0.10.1 for the correction"}, "notes": ["Charges from +2 to −2 were calculated, in a supercell of 72 atoms whose images lie 9.9 Å apart. There, at one mean-value k-point, away from Γ, VASP relaxed 15 defect structures with PBEsol, and then, with r²SCAN+rVV10, the best at each charge that the defect held. A relaxation stops, often at its first step in the second functional, once it is predicted to gain under 4 meV more in the first or 8 meV in the second, and that gain is counted. One that runs out of steps may have up to 50 meV left. The size correction (after Kumagai and Oba) uses a static permittivity of 3.7 to 14.9 by axis.", "Where Pd has a partly filled d or f shell, its levels are less sure, since r²SCAN misplaces such a shell.", "The remaining notes are on the crystal's structure and ground state.", "In our tests on compounds of Rh, Ir, Pd, Pt or Au with oxygen or a halogen, the gap in r²SCAN+rVV10 was typically 30 to 50% narrower than HSE06's, which may itself be too wide."], "caution": "Some of these results are doubtful; see the notes after them.", "structure": {"cell": {"a": 8.943, "b": 2.937, "c": 5.132, "beta": 101}, "sites": [["Pd", "2a", 0, 0, 0], ["Ge", "2d", 0, 0.5, 0.5], ["O", "4i", 0.1097, 0, 0.3792], ["O", "4i", 0.3891, 0, 0.1441]], "relaxed_in": "r²SCAN+rVV10", "starting_structure": "a calculated one from the Alexandria database"}, "values": {"host_band_gap_eV": 3.11, "stable_charges": [0], "transition_levels": [], "formation_energy_with_fermi_level_at_valence_band_top_eV": {"+1": -0.15, "0": -0.4}, "formation_energy_with_fermi_level_in_mid_gap_eV": -0.4, "growth_for_these_energies": {"chemical_potentials_from_elements_at_0_K_eV": {"Pd": -0.98, "Ge": -5.17}, "in_equilibrium_with": ["the phases into which the crystal would decompose, in its place", "solid GeO₂ from the Materials Project", "solid PdO₂ (structure by analogy)", "solid Pd₂O₃ from OQMD"]}}, "ground_state": {"method": "r²SCAN+rVV10", "program": "our DFT code", "energy_above_hull_meV_per_atom": 95, "magnetic_order": "none"}, "notes_on_the_results": {"notes": ["Its formation energy is below zero at every Fermi level, so either the crystal takes up this defect in bulk, or a competing phase that would limit it isn't listed.", "Aligned by the mean electrostatic potential, HSE06's valence-band top lies 0.95 eV below r²SCAN+rVV10's, and its conduction-band bottom 0.36 eV above r²SCAN+rVV10's, whose gap is 1.79 eV with the supercell's settings. Unless it is said below, a deep level stays put while those edges move, so its depth changes by that edge's shift.", "The defect is neutral at every Fermi level, with no level in the gap. No positive state was found to be stable in the gap (though the crossing (+1/0) lies only 0.25 eV inside the valence band).", "At a charge of 0, it has 6 O at 2.00 Å, where Ge had 6 O at 1.90 to 1.93 Å.", "By these energies the crystal can't form from O₂ at 1000 K and 1 bar (−1.10 eV for O), so, of the growths that its competing phases allow, the one that needs the least of that gas is taken, whether or not it is the best. These energies put the crystal 95 meV per atom above its competing phases of other formulas, so it is taken as level with them, which narrows the chemical potentials' range or fixes them.", "No growth is in equilibrium with so unstable a crystal. Its own atoms' chemical potentials are on average 0.09 eV higher than those that are used, and one element's may be many times that, which would shift the formation energies, but not the levels.", "At a charge of +1, where it isn't stable, the last carriers may be the band's own, which only so small a cell holds near the defect. Each charge's spin was chosen at a k-point that splits degenerate levels, and in PBEsol unless another came close there, so a higher one may be the true one. An electron that might trap itself beside it wasn't sought. Only the nearest neighbours are listed, so longer bonds may be left out. In such a compound of Pd, HSE06's gap may be too wide as well as too narrow, and the levels' depths err with it. The edges' error also passes into the formation energies of charged states, and of those with a shallow or localised carrier."], "on_the_method": {"known_error": "This sort of defect wasn't checked systematically, but donors' levels deeper than 0.1 eV were 0.4 eV from measured ones on average, and anion vacancies' 0.6 eV; formation energies were 0.5 eV off for Schottky and Frenkel pairs, nearly all in halides, and a like calculation of neutral oxygen vacancies was 0.8 eV off."}}, "run_times": {"this_property": ["Our DFT code, r²SCAN single point, 2 runs (6 atoms): 5 s (128 k-points) and 9 s (648 k-points) on 4 vCPUs (AMD EPYC).", "Our DFT code, r²SCAN single point with band energies, 3 runs (6 atoms, 128 k-points): from 6 s (bands at 45 k-points) to 8 s (bands at 235 k-points) on 4 vCPUs (AMD EPYC), summing to 20 s.", "Our DFT code, HSE06 single point with band energies (6 atoms, 128 k-points, bands at 4 k-points): 43 s on 16 vCPUs (AMD EPYC).", "Our DFT code, r²SCAN single point with band energies (6 atoms, 288 k-points, bands at 4 k-points): 7 s on 4 vCPUs (AMD EPYC).", "Our DFT code, r²SCAN DFPT Γ-point phonons, permittivity and Born charges with their ground state (6 atoms, 240 k-points, further k-points of its own for the field's response): 17 s on 16 vCPUs (AMD EPYC).", "pydefect, finite-size charge corrections, 18 runs: 2 to 3 s each on 4 vCPUs, summing to 42 s.", "Its runs, timed or not, include those on the perfect crystal, and any on an element, but not those behind its hull of competing phases."]}}